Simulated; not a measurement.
{"step": "Rh(C2H4)(acac)* → Rh(acac)* + C2H4*", "abbreviations": {"acac": "acetylacetonate, C5H7O2"}, "face": "Rh(100)", "about": "Part of a network of reactions for the thermal atomic layer deposition of Rh on itself. The slab was cut from the crystal at rev-vdW-DF2's lattice (a = 3.811 Å), and is 7.6 Å thick, with its lowest 60% of atoms held. In rev-vdW-DF2 its surface energy is 14% above that of the lowest face that was tried, (111). In rev-vdW-DF2's tests of this slab with Cl, CO and an adatom, a finer k-mesh than the energies' moved an energy of adsorption by up to 0.01 eV (0.6%), a wider cell (where the site was the same) by 0.007 eV (0.4%), and more held layers by 0.02 eV (1.1%), where the percentages are of those energies' mean size.", "method": "Plane-wave PAW DFT in our DFT code. rev-vdW-DF2 made the structures and vibrations, from starts that learned potentials proposed, and r²SCAN+rVV10, optB88-vdW and RPBE are single points on those structures. optB88-vdW is close kin to rev-vdW-DF2, so their agreement shows little, and RPBE has no dispersion, so it binds large fragments too weakly. A star marks what is adsorbed. Each fragment is alone in its cell on a clean face, where a film that grows is crowded and rough. Energies are electronic, with no zero-point energy unless they say so. The slab is Rh125, with its lowest 75 atoms held, in a cell of 1.82 nm² by 25 Å, with a dipole correction. Its k-mesh is 2×2 shifted for structures and 3×3 shifted for energies, which are extrapolated from a Gaussian smearing of 0.2 eV. Each energy had a search for lower electronic states. rev-vdW-DF2's also tested for a magnet, and the other methods have spin only where it found one. Wavenumbers are with the slab held still, so by the reduced mass the stretch of a bond to one of its atoms is too low, by up to about half where that atom is much the lighter. Reactants and products are each at their lowest found, and apart, from runs that aren't among those timed here. Atoms count as bonded within 1.22 times the sum of their covalent radii plus 0.1 Å, and hollows of different stacking aren't told apart.", "search": "The learned potential PET-MAD began 32 scans, and refined the lowest, which it also tried at 24 other places. Another learned potential climbed from 32 copies of the lowest tops. DFT tried 3 of the lowest paths, and a lower one may exist. Moves between sites and conformers are taken to be faster than the step. One calculator jumped between all these structures, which is the likely cause of any warning on its trajectory's energy.", "known_errors": ["Against 15 barriers of small molecules on Ru, Rh, Ir and NiAl, derived from measurements (three are those of functionals that match molecular beams, one of them RPBE), the mean absolute error was 0.41 eV (46% of the mean size) in rev-vdW-DF2, 0.50 (55%) in r²SCAN+rVV10, 0.35 (39%) in optB88-vdW and 0.16 (18%) in RPBE. On average rev-vdW-DF2 put the 7 from the gas 0.56 eV (77%) too low, the 5 splittings on the surface 0.29 eV (31%) too low and the 3 recombinations 0.28 eV (22%) too high. In rev-vdW-DF2, 29 differences between them of over 0.2 eV (0.87 on average) were 58% off, and 86% had the right sign. So rev-vdW-DF2 missed our pass mark (0.2 eV and 25%, with differences under 50% off and 85% right in sign). RPBE met it. Trends between faces are barely tested. No measured case had a halogen, a precursor or a large ligand, or was on Mo or a silicide.", "In all 26 whole reactions that were checked against tabulated enthalpies (of metal halides, carbonyls and RuO₄), all four methods put the way from the gaseous precursor to the film too far uphill, by a mean 1.6 to 1.9 eV a molecule (47% to 57% of the mean size). Their spread doesn't show this error, and how it's shared among the steps is unknown.", "A random 162 steps were searched again on PET-MAD alone, about three times as hard and from another seed. In rev-vdW-DF2 its top was over 0.1 eV lower (about 14% of a typical barrier) in 24, and that much higher in 11. Only 10 of the lower ones were converged saddles that lead to the products, and those were at most 0.5 eV lower.", "As a test of the program alone, VASP made r²SCAN+rVV10 single points on the same structures for 1099 steps of smaller fragments without spin. Its barriers differed from our DFT code's by a mean 0.004 eV (0.6% of their mean size), and by at most 0.03."], "outcome": "The top is a saddle that was converged on DFT's forces, with a negative curvature along its mode. DFT relaxations from its two sides gave the structures before and after it. Those could stop at 0.05 eV/Å, so either may be a shelf and no true minimum.", "top_above_the_reactants_eV": {"rev-vdW-DF2": 0.64, "r²SCAN+rVV10": 0.63, "optB88-vdW": 0.61, "RPBE": 0.76, "range": "0.15 eV, 23% of their mean size (0.03 eV without RPBE)"}, "reaction_energy_eV": {"rev-vdW-DF2": 0.18, "r²SCAN+rVV10": 0.15, "optB88-vdW": 0.19, "RPBE": 0.36, "range": "0.21 eV, 95% of their mean size (0.04 eV without RPBE)", "signs": "agree"}, "rates": {"about": "By transition-state theory, at kT/h over the highest in free energy of the top and the two sides, with no tunnelling, diffusion or count of equivalent paths. Where two fragments meet, a constant is per site, and is to be multiplied by both coverages. The adsorbate's atoms vibrate harmonically on a rigid slab, with imaginary modes and those under 50 cm⁻¹ raised to that, which understates the entropy of what is loosely bound.", "°C": [200, 300, 400], "forward": {"rev-vdW-DF2_zero_point_change_to_the_top_eV": -0.06, "rev-vdW-DF2_prefactor_over_the_top_at_300_°C_per_s": "3.2e+12", "log10_rate_constant_per_s": {"rev-vdW-DF2": [6.4, 7.4, 8.2], "r²SCAN+rVV10": [6.4, 7.5, 8.2], "optB88-vdW": [6.6, 7.7, 8.4], "RPBE": [5.1, 6.4, 7.3], "range": [1.5, 1.3, 1.1], "range_without_RPBE": [0.2, 0.3, 0.2]}}, "backward": {"rev-vdW-DF2_zero_point_change_to_the_top_eV": 0.0, "rev-vdW-DF2_prefactor_over_the_top_at_300_°C_per_s": "3.4e+12", "log10_rate_constant_per_s": {"rev-vdW-DF2": [7.6, 8.5, 9.1], "r²SCAN+rVV10": [7.4, 8.3, 8.9], "optB88-vdW": [8.0, 8.8, 9.4], "RPBE": [8.3, 9.0, 9.6], "range": [0.9, 0.7, 0.7], "range_without_RPBE": [0.6, 0.5, 0.5]}}}, "in_rev-vdW-DF2": {"apart": {"Rh(C2H4)(acac)*": "Rh to 4 Rh; C to 1 Rh (×2); O to 1 Rh (×2); C to 2 Rh", "Rh(acac)*": "Rh to 4 Rh; C to 1 Rh (×3); O to 1 Rh", "C2H4*": "C to 1 Rh (×2)"}, "along_the_path": {"before": {"eV_against_the_top_on_the_structures_mesh": -0.07, "parting_Rh1–C5_Å": 2.38, "bonded": "Rh to 4 Rh; C to 1 Rh (×4); O to 1 Rh"}, "top": {"eV_against_the_top_on_the_structures_mesh": 0.0, "parting_Rh1–C5_Å": 3.06, "bonded": "Rh to 4 Rh; C to 1 Rh (×4); O to 1 Rh"}, "after": {"eV_against_the_top_on_the_structures_mesh": -0.01, "parting_Rh1–C5_Å": 3.17, "bonded": "Rh to 4 Rh; C to 2 Rh; H to 1 Rh; C to 1 Rh (×3); O to 1 Rh"}}, "at_the_top": {"bonds_to_the_slab_Å": {"Rh1–Rh(s)": [2.48, 2.51, 2.59, 2.63], "C2–Rh(s)": [2.11], "C5–Rh(s)": [2.13], "C12–Rh(s)": [2.17], "O13–Rh(s)": [2.06], "C14–Rh(s)": [2.21]}, "own_bonds_Å": {"C2–C5": 1.47, "C8–C12": 1.52, "Rh1–O13": 2.21, "C12–O13": 1.37, "C12–C14": 1.5, "C14–C16": 1.46, "C16–C17": 1.51, "Rh1–O21": 2.12, "C16–O21": 1.27}, "bader_charge_e": -0.43, "bader_charges_e": {"Rh1": 0.39, "C2": -0.14, "C5": -0.11, "C8": 0.02, "C12": 0.48, "O13": -0.96, "C14": -0.12, "C16": 0.8, "C17": 0.01, "O21": -1.08}, "work_function_eV": {"clean": 5.37, "with_it": 4.71}, "d_band_centre_of_the_bonded_atoms_when_clean_eV": -1.69, "largest_move_of_a_slab_atom_Å": 0.24, "wavenumbers_cm-1": "35i 65 78 93 113 118 123 142 155 164 172 176 217 229 240 271 331 380 384 432 450 507 527 530 587 633 667 775 832 884 889 916 949 979 982 994 998 1039 1070 1150 1154 1175 1330 1332 1336 1338 1375 1400 1404 1413 1420 1449 2689 2899 2908 2938 2956 2976 2983 2985 3001 3012 3038", "structure_Å": "Rh1 0.00 0.00 1.70; C2 2.14 -3.84 1.94; H3 3.23 -4.07 2.04; H4 1.56 -4.59 2.52; C5 1.81 -2.42 2.16; H6 2.65 -1.79 2.48; H7 0.91 -2.27 2.78; C8 -1.84 3.87 2.97; H9 -1.63 4.94 2.88; H10 -2.90 3.69 2.73; H11 -1.67 3.55 4.01; C12 -0.95 3.04 2.05; O13 -1.35 1.72 2.03; C14 0.51 3.34 2.13; H15 0.68 4.37 2.48; C16 1.45 2.42 2.76; C17 2.70 2.99 3.39; H18 2.88 4.03 3.07; H19 2.58 2.97 4.49; H20 3.56 2.37 3.14; O21 1.29 1.17 2.91; Rh(s) -1.35 -1.56 0.08; Rh(s) -1.52 1.14 0.06; Rh(s) 1.36 -1.64 0.22; Rh(s) 1.38 1.09 -0.05; Rh(s) 1.33 -4.27 0.04; Rh(s) -1.37 3.79 0.06; Rh(s) 1.30 3.75 0.11"}}, "notes": ["Whatever has over nine atoms other than H is in a wider cell than the rest. Each energy is taken against its own cell's clean slab."], "run_times": ["a search for a fragment's poses with the learned potential PET-MAD (146 atoms): 1,767 s on 16 vCPUs (Intel Xeon).", "a search for a step's saddles with the learned potential PET-MAD (146 atoms): 3,031 s on 16 vCPUs (AMD EPYC).", "rev-vdW-DF2 search for a saddle and its ends in our DFT code, with the learned potential PET-MAD choosing the steps, 2 runs (146 atoms): 1,269 to 2,366 s each on 16 vCPUs (AMD EPYC).", "rev-vdW-DF2 relaxation of a slab in our DFT code (125 atoms): 209 s on 16 vCPUs (Intel Xeon).", "a run of our DFT code that needed more memory, 2 runs (125 to 146 atoms): 516 to 912 s each on 16 vCPUs (Intel Xeon).", "rev-vdW-DF2 single point on a slab in our DFT code, with a search for lower electronic states, 2 runs (125 to 146 atoms): 481 to 1,073 s each on 32 vCPUs (AMD EPYC, Intel Xeon).", "r²SCAN+rVV10 single point on a slab in our DFT code, with a search for lower electronic states, 2 runs (125 to 146 atoms): 561 to 651 s each on 16 vCPUs (Intel Xeon).", "optB88-vdW single point on a slab in our DFT code, with a search for lower electronic states, 2 runs (125 to 146 atoms): 151 to 223 s each on 16 vCPUs (AMD EPYC).", "RPBE single point on a slab in our DFT code, with a search for lower electronic states, 2 runs (125 to 146 atoms): 183 to 285 s each on 16 vCPUs (Intel Xeon).", "rev-vdW-DF2 single point on a slab in our DFT code, with a search for lower electronic states (125 atoms): 210 s on 16 vCPUs (Intel Xeon).", "searches for saddles and their ends with a learned potential, and not DFT (146 atoms): 33 s on one shared H100.", "rev-vdW-DF2 force constants of an adsorbate by finite differences in our DFT code, 4 runs (146 atoms): 1,408 to 2,657 s each on 16 vCPUs (AMD EPYC, Intel Xeon)."]}